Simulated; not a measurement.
{"step": "Mo(CH3NCH2)(N(CH3)2)3* → Mo(N(CH3)2)3* + CH3NCH2*", "face": "tetragonal MoSi₂(110)", "about": "Part of a network of reactions for the thermal atomic layer deposition of MoSi2 on itself. The slab was cut from the crystal at rev-vdW-DF2's lattice (a = 3.215, c = 7.867 Å), and is 6.8 Å thick, with its lowest 50% of atoms held and Mo and Si outermost. In rev-vdW-DF2 its surface energy is 8% above that of the lowest face that was tried, (112), at chemical potentials midway between those of the film's equilibria with its two neighbouring solids. In rev-vdW-DF2's tests of this slab with Cl, CO and an adatom, a finer k-mesh than the energies' moved an energy of adsorption by up to 0.005 eV (0.2%), a wider cell (where the site was the same) by 0.007 eV (0.3%), and more held layers by 0.04 eV (2.1%), where the percentages are of those energies' mean size. The film is taken to be this form of the crystal, though it may grow in another, or be amorphous.", "method": "Plane-wave PAW DFT in our DFT code. rev-vdW-DF2 made the structures and vibrations, from starts that learned potentials proposed, and r²SCAN+rVV10, optB88-vdW and RPBE are single points on those structures. optB88-vdW is close kin to rev-vdW-DF2, so their agreement shows little, and RPBE has no dispersion, so it binds large fragments too weakly. A star marks what is adsorbed. Each fragment is alone in its cell on a clean face, where a film that grows is crowded and rough. Energies are electronic, with no zero-point energy unless they say so. The slab is Mo36Si72, with its lowest 54 atoms held, in a cell of 1.61 nm² by 25 Å, with a dipole correction. Its k-mesh is 2×2 shifted for structures and 3×3 shifted for energies, which are extrapolated from a Gaussian smearing of 0.2 eV. Each energy had a search for lower electronic states. rev-vdW-DF2's also tested for a magnet, and the other methods have spin only where it found one. Wavenumbers are with the slab held still, so by the reduced mass the stretch of a bond to one of its atoms is too low, by up to about half where that atom is much the lighter. Reactants and products are each at their lowest found, and apart, from runs that aren't among those timed here. Atoms count as bonded within 1.22 times the sum of their covalent radii plus 0.1 Å, and hollows of different stacking aren't told apart.", "search": "The learned potential PET-MAD began 18 scans and 40 guesses with the bonds half made, and refined the lowest, which it also tried at 24 other places. Another learned potential climbed from 32 copies of the lowest tops. DFT tried 3 of the lowest paths, and a lower one may exist. Moves between sites and conformers are taken to be faster than the step. One calculator jumped between all these structures, which is the likely cause of any warning on its trajectory's energy.", "known_errors": ["Against 15 barriers of small molecules on Ru, Rh, Ir and NiAl, derived from measurements (three are those of functionals that match molecular beams, one of them RPBE), the mean absolute error was 0.41 eV (46% of the mean size) in rev-vdW-DF2, 0.50 (55%) in r²SCAN+rVV10, 0.35 (39%) in optB88-vdW and 0.16 (18%) in RPBE. On average rev-vdW-DF2 put the 7 from the gas 0.56 eV (77%) too low, the 5 splittings on the surface 0.29 eV (31%) too low and the 3 recombinations 0.28 eV (22%) too high. In rev-vdW-DF2, 29 differences between them of over 0.2 eV (0.87 on average) were 58% off, and 86% had the right sign. So rev-vdW-DF2 missed our pass mark (0.2 eV and 25%, with differences under 50% off and 85% right in sign). RPBE met it. Trends between faces are barely tested. No measured case had a halogen, a precursor or a large ligand, or was on Mo or a silicide.", "In all 26 whole reactions that were checked against tabulated enthalpies (of metal halides, carbonyls and RuO₄), all four methods put the way from the gaseous precursor to the film too far uphill, by a mean 1.6 to 1.9 eV a molecule (47% to 57% of the mean size). Their spread doesn't show this error, and how it's shared among the steps is unknown.", "A random 162 steps were searched again on PET-MAD alone, about three times as hard and from another seed. In rev-vdW-DF2 its top was over 0.1 eV lower (about 14% of a typical barrier) in 24, and that much higher in 11. Only 10 of the lower ones were converged saddles that lead to the products, and those were at most 0.5 eV lower.", "As a test of the program alone, VASP made r²SCAN+rVV10 single points on the same structures for 1099 steps of smaller fragments without spin. Its barriers differed from our DFT code's by a mean 0.004 eV (0.6% of their mean size), and by at most 0.03."], "outcome": "The top is a saddle that was converged on DFT's forces, with a negative curvature along its mode. DFT relaxations from its two sides gave the structures before and after it. Those could stop at 0.05 eV/Å, so either may be a shelf and no true minimum.", "top_above_the_reactants_eV": {"rev-vdW-DF2": 1.0, "r²SCAN+rVV10": 1.03, "optB88-vdW": 0.94, "RPBE": 0.73, "range": "0.30 eV, 32% of their mean size (0.09 eV without RPBE)"}, "reaction_energy_eV": {"rev-vdW-DF2": -0.89, "r²SCAN+rVV10": -0.99, "optB88-vdW": -0.86, "RPBE": -1.26, "range": "0.40 eV, 40% of their mean size (0.13 eV without RPBE)", "signs": "agree"}, "rates": {"about": "By transition-state theory, at kT/h over the highest in free energy of the top and the two sides, with no tunnelling, diffusion or count of equivalent paths. Where two fragments meet, a constant is per site, and is to be multiplied by both coverages. The adsorbate's atoms vibrate harmonically on a rigid slab, with imaginary modes and those under 50 cm⁻¹ raised to that, which understates the entropy of what is loosely bound.", "°C": [200, 300, 400], "forward": {"rev-vdW-DF2_zero_point_change_to_the_top_eV": -0.06, "rev-vdW-DF2_prefactor_over_the_top_at_300_°C_per_s": "2.2e+13", "log10_rate_constant_per_s": {"rev-vdW-DF2": [3.2, 5.0, 6.3], "r²SCAN+rVV10": [2.9, 4.8, 6.1], "optB88-vdW": [3.9, 5.6, 6.8], "RPBE": [6.1, 7.4, 8.4], "range": [3.2, 2.6, 2.3], "range_without_RPBE": [1.0, 0.8, 0.7]}}, "backward": {"rev-vdW-DF2_zero_point_change_to_the_top_eV": -0.04, "rev-vdW-DF2_prefactor_over_the_top_at_300_°C_per_s": "1.1e+12", "log10_rate_constant_per_s": {"rev-vdW-DF2": [-7.7, -4.3, -1.8], "r²SCAN+rVV10": [-9.2, -5.4, -2.8], "optB88-vdW": [-6.8, -3.5, -1.2], "RPBE": [-8.8, -5.2, -2.6], "range": [2.4, 1.9, 1.6], "range_without_RPBE": [2.4, 1.9, 1.6]}}}, "in_rev-vdW-DF2": {"apart": {"Mo(CH3NCH2)(N(CH3)2)3*": "Mo to 2 Mo and 2 Si; C to 1 Mo; H to 1 Mo; N to 1 Mo (×2)", "Mo(N(CH3)2)3*": "Mo to 2 Mo and 2 Si; N to 1 Mo (×2)", "CH3NCH2*": "C to 1 Mo and 1 Si; N to 1 Mo and 1 Si"}, "along_the_path": {"before": {"eV_against_the_top_on_the_structures_mesh": -0.17, "parting_Mo1–N5_Å": 2.36, "bonded": "Mo to 2 Mo and 2 Si; C to 1 Si; N to 1 Mo (×2); H to 1 Mo (×2)"}, "top": {"eV_against_the_top_on_the_structures_mesh": 0.0, "parting_Mo1–N5_Å": 3.06, "bonded": "Mo to 2 Mo and 2 Si; C to 1 Si; N to 1 Mo (×2); H to 1 Mo (×2)"}, "after": {"eV_against_the_top_on_the_structures_mesh": -1.18, "parting_Mo1–N5_Å": 4.63, "bonded": "Mo to 1 Mo and 2 Si; C to 1 Mo and 1 Si; H to 1 Mo; N to 1 Mo and 1 Si; N to 1 Mo"}}, "at_the_top": {"bonds_to_the_slab_Å": {"Mo1–Si(s)": [2.5, 2.59], "Mo1–Mo(s)": [2.96, 3.23], "C2–Si(s)": [1.99], "N5–Mo(s)": [2.1], "N14–Mo(s)": [2.23], "H20–Mo(s)": [2.16], "H34–Mo(s)": [2.16]}, "own_bonds_Å": {"C2–N5": 1.46, "N5–C6": 1.46, "Mo1–N14": 2.16, "C10–N14": 1.48, "N14–C15": 1.48, "Mo1–N23": 2.01, "C19–N23": 1.45, "N23–C24": 1.46, "Mo1–N32": 1.99, "C28–N32": 1.46, "N32–C33": 1.45}, "bader_charge_e": -1.03, "bader_charges_e": {"Mo1": 1.26, "C2": -0.24, "N5": -1.04, "C6": 0.33, "C10": 0.31, "N14": -1.07, "C15": 0.3, "C19": 0.3, "N23": -1.05, "C24": 0.32, "C28": 0.3, "N32": -1.03, "C33": 0.32}, "work_function_eV": {"clean": 4.45, "with_it": 3.33}, "d_band_centre_of_the_bonded_atoms_when_clean_eV": -0.11, "largest_move_of_a_slab_atom_Å": 0.44, "wavenumbers_cm-1": "37i 68 87 98 117 125 136 141 148 164 169 181 185 186 209 238 244 249 254 260 267 273 280 296 309 327 340 357 365 371 374 389 428 467 507 512 517 564 688 879 883 904 906 988 991 997 1017 1046 1051 1061 1063 1088 1090 1091 1094 1103 1105 1117 1133 1180 1190 1191 1194 1320 1323 1371 1374 1386 1389 1394 1397 1400 1402 1403 1408 1411 1422 1424 1427 1428 1432 1440 1447 1455 1467 2660 2702 2824 2860 2864 2865 2867 2868 2876 2882 2883 2892 2912 2915 2916 2919 2926 2928 2936 3011 3012 3019 3043", "structure_Å": "Mo1 0.00 0.00 2.16; C2 1.19 3.98 2.25; H3 1.75 4.50 3.05; H4 0.10 4.04 2.47; N5 1.61 2.59 2.06; C6 2.74 2.28 2.93; H7 3.59 2.98 2.75; H8 3.10 1.26 2.75; H9 2.47 2.38 4.00; C10 -2.40 -1.73 2.96; H11 -3.00 -0.93 2.51; H12 -2.96 -2.67 2.86; H13 -2.27 -1.52 4.04; N14 -1.08 -1.86 2.30; C15 -0.41 -2.99 2.98; H16 -0.98 -3.92 2.80; H17 0.61 -3.12 2.60; H18 -0.38 -2.83 4.07; C19 -2.66 1.77 2.72; H20 -3.13 1.21 1.87; H21 -2.67 2.86 2.55; H22 -3.35 1.57 3.57; N23 -1.33 1.26 2.99; C24 -0.82 1.88 4.22; H25 0.25 1.68 4.36; H26 -0.94 2.98 4.18; H27 -1.38 1.52 5.10; C28 1.31 -0.77 4.45; H29 1.91 -0.04 5.02; H30 0.24 -0.55 4.63; H31 1.49 -1.78 4.87; N32 1.63 -0.74 3.02; C33 2.95 -1.30 2.82; H34 3.36 -0.97 1.83; H35 2.94 -2.41 2.89; H36 3.68 -0.92 3.56; Si(s) 1.35 -0.55 0.02; Si(s) -0.93 0.82 -0.02; Mo(s) -0.96 -1.86 0.07; Mo(s) 1.38 2.03 0.05; Si(s) 1.37 4.75 0.42; Mo(s) -3.20 2.06 -0.12; Mo(s) 3.60 -1.86 -0.12"}}, "notes": ["Whatever has over nine atoms other than H is in a wider cell than the rest. Each energy is taken against its own cell's clean slab."], "run_times": ["a search for a fragment's poses with the learned potential PET-MAD (144 atoms): 2,098 s on 16 vCPUs (Intel Xeon).", "a search for a step's saddles with the learned potential PET-MAD (144 atoms): 3,523 s on 16 vCPUs (Intel Xeon).", "rev-vdW-DF2 search for a saddle and its ends in our DFT code, with the learned potential PET-MAD choosing the steps, 2 runs (144 atoms): 791 to 5,417 s each on 16 vCPUs (AMD EPYC, Intel Xeon).", "rev-vdW-DF2 relaxation of a slab in our DFT code (108 atoms): 53 s on 16 vCPUs (Intel Xeon).", "rev-vdW-DF2 single point on a slab in our DFT code, with a search for lower electronic states, 2 runs (108 atoms): 39 to 999 s each on 16 vCPUs (AMD EPYC, Intel Xeon).", "r²SCAN+rVV10 single point on a slab in our DFT code, with a search for lower electronic states, 2 runs (108 to 144 atoms): 239 to 594 s each on 16 vCPUs (AMD EPYC, Intel Xeon).", "optB88-vdW single point on a slab in our DFT code, with a search for lower electronic states, 2 runs (108 to 144 atoms): 76 to 113 s each on 16 vCPUs (AMD EPYC).", "RPBE single point on a slab in our DFT code, with a search for lower electronic states, 2 runs (108 to 144 atoms): 83 to 95 s each on 16 vCPUs (AMD EPYC, Intel Xeon).", "searches for saddles and their ends with a learned potential, and not DFT (144 atoms): 30 s on one shared H100.", "rev-vdW-DF2 single point on a slab in our DFT code, with a search for lower electronic states (144 atoms): 419 s on 32 vCPUs (AMD EPYC).", "rev-vdW-DF2 force constants of an adsorbate by finite differences in our DFT code, 6 runs (144 atoms): 1,004 to 3,143 s each on 16 vCPUs (AMD EPYC, Intel Xeon)."]}